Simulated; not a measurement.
{"formula": "RbPu3I8", "space_group": "R-3m", "property": "electric field gradients and quadrupole couplings", "method": {"name": "r²SCAN+rVV10", "program": "dft", "known_error": "In our tests on 74 crystals, none a known magnet or with a U, 83 quadrupole couplings lay typically 10% from the measured ones, but small ones can be far off, and in four salts with nearly degenerate d orbitals Fe's Mössbauer splittings were mostly 1.6 to 3 times too large."}, "notes": ["The gradients are for atoms at rest. Vzz is the tensor's principal value of largest size. A coupling is the size of eQVzz/h, for the isotope's tabulated quadrupole moment Q (Stone, IAEA, INDC(NDS)-0833, 2021). A site's number counts its element's sites in the structure's order.", "Spin–orbit coupling is left out, which can move the gradients at and beside Pu and I. In our tests it moved some heavy elements' by next to nothing, and Bi's in Bi₂Se₃ by over half.", "The gradients are those of the magnetic state, whose order, uneven filling of the orbitals or slight distortion can give a site a gradient or an asymmetry that the structure's symmetry forbids. Where it makes a site's atoms differ, the largest is given. An NQR line leaves out the hyperfine field of that order, which would split it.", "The remaining notes are on the crystal's structure and ground state.", "A partly filled 5f shell has several states in r²SCAN, and a calculation can end in one that is up to 0.1 eV per atom above the lowest, with another gap and another ranking of the magnetic orders. In our tests, r²SCAN's volumes for metals with moments on plutonium ran from 6% too small to 10% too large. In our tests, r²SCAN put plutonium's dihalides, Pu₂Cl₅ and Pu₂Br₅ 50 to 150 meV per atom below mixtures of the metal and the trihalide. That is doubtful, since a study of the phase diagram of Pu and PuCl₃ found no lower chloride (Los Alamos report LADC-5728).", "The ground state's moments on plutonium are the spins alone, without the orbital moments that spin–orbit coupling brings. The real moments on plutonium, and their order, may be quite different, and in many such metals they vanish.", "Without a U, r²SCAN+rVV10 can turn an insulating oxide or halide with moments into a metal.", "r²SCAN+rVV10 can give a metal moments that are too large, or that the real one lacks, and can choose the wrong order."], "caution": "Some of these results are doubtful; see the notes after them.", "structure": {"cell": {"a": 9.541, "c": 20.666}, "sites": [["Rb", "3a", 0, 0, 0], ["Pu", "9e", 0.5, 0, 0], ["I", "6c", 0, 0, 0.2479], ["I", "18h", 0.1524, 0.8476, 0.581]], "relaxed_in": "r²SCAN+rVV10", "starting_structure": "a calculated one from the Alexandria database"}, "values": {"sites": {"Rb": {"Vzz_1e21_V_per_m2": 1.43, "asymmetry": 0.0, "isotope": "87Rb", "quadrupole_coupling_size_MHz": 4.6, "highest_NQR_line_MHz": 2.3}, "Pu": {"Vzz_1e21_V_per_m2": null}, "I1": {"Vzz_1e21_V_per_m2": -5.64, "asymmetry": 0.0, "Vzz_axis": "along c", "isotope": "127I", "quadrupole_coupling_size_MHz": 93.8, "highest_NQR_line_MHz": 28.1}, "I2": {"Vzz_1e21_V_per_m2": -11.9, "asymmetry": 0.48, "Vzz_axis": "towards a neighbouring Rb", "isotope": "127I", "quadrupole_coupling_size_MHz": 198, "highest_NQR_line_MHz": 57.0}}}, "ground_state": {"method": "r²SCAN+rVV10", "program": "dft", "energy_above_hull_meV_per_atom": 43, "magnetic_order": "ferromagnetic", "kind_of_order_is_decided_in_this_method": false}, "notes_on_the_results": {"notes": ["In 10²¹ V/m², Vzz comes out as −15.1 (asymmetry 0.94) at Pu. That isn't given as a value, since the f shell may be partly filled, and this calculation can't be relied on for which of its orbitals are filled.", "By Löwdin's projections, I1's p orbital along the axis of Vzz holds 1.77 electrons, and the two across it 1.73 each on average; I2's p orbital along the axis of Vzz holds 1.83 electrons, and the two across it 1.75 each on average. These counts move charge from anions to cations, so they compare only between sites with like neighbours, and to about 0.03 electron. In our tests an imbalance of under 0.2 electron followed the gradient poorly.", "At Rb, a coarser mesh of k-points may change the gradient by up to a quarter, or by 0.04 × 10²¹ V/m² where it is small.", "Where the asymmetry is near 1, Vzz's sign and axis say little.", "The remaining notes are on the crystal's structure and ground state.", "The magnetic order is undecided, since the lowest states are too close to rank with confidence.", "The ground state's Fermi level lies less than 0.1 eV below a gap of about 0.4 eV, with 1 hole between them for every 12 atoms. DFT can miss strong correlation in the 5f bands of plutonium, so the real states at the Fermi level may be quite different."]}, "run_times": {"this_property": ["r²SCAN+rVV10 single point with electric field gradients, 2 runs (12 atoms, spin-polarised): 2.6 min (243 k-points) and 4.2 min (500 k-points) on 16 vCPUs (Intel Xeon).", "r²SCAN+rVV10 single point (12 atoms, 6×6×6 k-mesh, spin-polarised): 3.8 min on 16 vCPUs (Intel Xeon).", "Together these used 2.8 vCPU-hours."]}}